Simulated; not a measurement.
{"formula": "ScHf6N", "space_group": "C2/c", "property": "relaxed structure and formation energy", "method": {"name": "r²SCAN", "program": "dft", "known_error": "On alloys and other crystals with few anions or none in our tests, it missed measured formation enthalpies by 0.05 eV per atom and volumes by 1.5% on average. Its competing phases and elements may have used any of our builds. Put on one zero, their energies agreed within 0.13 meV per atom in nine of ten, but about one magnetic run in fifty ended in another state."}, "notes": ["A learned potential took the relaxation's first steps, and DFT finished it. No distortion of lower symmetry was looked for, except any that an order of spins or orbitals brings, so the crystal may be unstable against one.", "The values with spin–orbit coupling rest on a further run, with no atom moved. All the others leave it out.", "The hull is built from a list of measured and predicted phases of these elements, in the same method. Most of those were relaxed by a learned potential and then loosely by DFT, which in a few left the potential's cell as it was.", "In our tests the cohesive energies of 22 transition metals missed by 0.4 eV per atom on average, and a compound carries its elements' errors in proportion.", "The states at the Fermi level are averaged over about 0.1 eV.", "A label such as Hf1 counts that element's sites, in the structure's order.", "The formation energy is relative to hcp Sc (ferromagnetic in r²SCAN, unlike the real metal; the moments lower that metal by about 40 meV per Sc atom), hcp Hf and N₂ molecules.", "Our list of phases has no other structure of this formula, so none was compared."], "values": {"formation_energy_eV_per_atom": -0.515, "energy_above_hull_meV_per_atom": 35, "cohesive_energy_eV_per_atom": 6.39, "band_gap_eV": 0.0, "states_at_fermi_level_per_eV_per_atom": 0.69, "unenhanced_sommerfeld_coefficient_mJ_per_K2_per_mol_of_atoms": 1.62, "density_g_per_cm3": 11.64, "volume_Å3_per_atom": 20.14, "magnetic_order": "none", "formation_energy_with_spin_orbit_eV_per_atom": -0.517, "band_gap_with_spin_orbit_eV": 0.0, "states_at_fermi_level_with_spin_orbit_per_eV_per_atom": 0.69, "dimensions_of_bonding": 3, "is_polar": false, "nearest_neighbours_Å": {"Hf–N": 2.23, "Sc–Hf": 3.14}, "neighbours": {"Sc": "12 Hf at 3.14 to 3.26 Å [anticuboctahedron]", "Hf1": "1 N at 2.23 Å, 10 Hf at 3.13 to 3.31 Å and 2 Sc at 3.23 and 3.25 Å", "Hf2": "1 N at 2.23 Å, 10 Hf at 3.13 to 3.26 Å and 2 Sc at 3.14 and 3.26 Å", "Hf3": "1 N at 2.23 Å, 10 Hf at 3.14 to 3.26 Å and 2 Sc at 3.16 and 3.18 Å", "N": "6 Hf at 2.23 Å [NHf₆ octahedron]"}, "lowest_mixture_of_other_formulas": [{"formula": "Hf", "share_of_atoms": 0.417}, {"formula": "ScHf15", "space_group": "P-6m2", "share_of_atoms": 0.333, "formation_energy_eV_per_atom": -0.004, "structure_is_by_analogy": true}, {"formula": "Sc5HfN6", "space_group": "C2/m", "share_of_atoms": 0.25, "formation_energy_eV_per_atom": -2.196, "structure_is_from": "Alexandria"}], "energy_above_that_mixture_meV_per_atom": 35}, "structure": {"cell": {"a": 10.715, "b": 5.565, "c": 10.983, "beta": 100.19}, "sites": [["Sc", "4e", 0, 0.0852, 0.25], ["Hf", "8f", 0.0733, 0.4173, 0.8961], ["Hf", "8f", 0.1426, 0.0769, 0.5376], ["Hf", "8f", 0.2135, 0.4168, 0.1745], ["N", "4c", 0.25, 0.25, 0]], "relaxed_in": "r²SCAN", "before_relaxation": {"source": "a calculated one from the Alexandria database", "space_group": "C2/c", "cell": {"a": 10.735, "b": 5.581, "c": 10.992, "beta": 100.3}, "sites": [["Sc", "4e", 0, 0.0843, 0.25], ["Hf", "8f", 0.0733, 0.4165, 0.8962], ["Hf", "8f", 0.1432, 0.0774, 0.5372], ["Hf", "8f", 0.2135, 0.4157, 0.1752], ["N", "4c", 0.25, 0.25, 0]]}}, "notes_on_the_results": {"notes": ["No lower state came from starting with parallel spins."]}, "run_times": {"relaxation_and_ground_state": ["The learned potential PET-MAD, first guess at the structure, which DFT may not use (16 atoms): 10 s on 4 vCPUs (Intel Xeon).", "r²SCAN single point (16 atoms, 36 k-points, spin-polarised): 78 s on 4 vCPUs (Intel Xeon).", "r²SCAN single point, 4 runs (16 atoms): from 9 s (120 k-points, light settings) to 27 s (300 k-points) on 16 vCPUs, summing to 81 s.", "r²SCAN relaxation (16 atoms, 144 k-points, 5 steps): 29 s on 16 vCPUs (Intel Xeon).", "r²SCAN single point with band energies (16 atoms, 147 k-points, bands at 201 k-points): 46 s on 16 vCPUs (AMD EPYC).", "r²SCAN single point with density of states (16 atoms, 81 k-points, 648-point k-mesh for the density of states): 22 s on 16 vCPUs (Intel Xeon).", "r²SCAN+SOC single point with density of states (16 atoms, 81 k-points, 648-point k-mesh for the density of states): 94 s on 16 vCPUs (AMD EPYC).", "Together these used 78 vCPU-minutes."]}}